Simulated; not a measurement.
{"formula": "Cs3AcU2Te6", "space_group": "C2/m", "property": "magnetic ground state among collinear orders", "method": {"name": "r²SCAN+rVV10", "program": "dft", "known_error": "On compounds of Ce, Yb and the actinides in our tests, it told rightly whether a magnet has a net moment or is an antiferromagnet in 29 of 41, and gave moments to 30 of 43 that have no magnetic order."}, "notes": ["The moments are spins alone, and a site's is that within a sphere whose radius is about 0.4 of its atom's shortest bond.", "A label such as Te1 counts that element's sites, in the structure's order.", "The values with spin–orbit coupling rest on a further run, with no atom moved and the spins started along c. All the others leave it out. A small change in an actinide's spin doesn't show that the coupling matters little.", "A partly filled 5f shell has several states in r²SCAN, and a calculation can end in one that is up to 0.1 eV per atom above the lowest, with another gap and another ranking of the magnetic orders.", "The moments on uranium are the spins alone, without the orbital moment, which opposes the spin and is usually as large or larger. The real moments on uranium, and their order, may be quite different, or they may vanish.", "The ground state's two gaps alone don't show whether spin–orbit coupling has inverted the bands.", "With spin–orbit coupling a gap in r²SCAN+rVV10 is usually too narrow, unless the bands are inverted, so it needn't be nearer the real one than the gap without."], "caution": "Some of these results are doubtful; see the notes after them.", "values": {"magnetic_order": "ferromagnetic", "kind_of_order_is_decided_in_this_method": false, "net_moment_μB_per_formula_unit": 6.0, "magnetisation_T": 0.14, "site_moments_μB": {"U": 2.84, "Te1": -0.03, "Te2": -0.03}, "with_spin_orbit": {"sizes_of_spin_moments_μB": {"U": 2.72}, "net_spin_moment_μB_per_formula_unit": 5.78}, "without_it_on_the_same_k_points": {"sizes_of_spin_moments_μB": {"U": 2.84}, "net_spin_moment_μB_per_formula_unit": 6.0}, "list_of_orders": [{"order": "spins opposed in 2/3 of the U–U pairs at 4.72 Å and half at 9.27 Å", "energy_meV_per_magnetic_atom": -3.9}, {"order": "parallel spins", "energy_meV_per_magnetic_atom": 0}, {"order": "spins opposed in none of the U–U pairs at 4.72 Å and all at 9.27 Å", "energy_meV_per_magnetic_atom": 0.1}, {"order": "spins opposed in 1/3 of the U–U pairs at 4.72 Å and none at 9.27 Å", "energy_meV_per_magnetic_atom": 1.6}, {"order": "spins opposed in all of the U–U pairs at 4.72 Å and none at 9.27 Å", "energy_meV_per_magnetic_atom": 6.0}]}, "structure": {"cell": {"a": 8.179, "b": 14.16, "c": 9.287, "beta": 107.08}, "sites": [["Cs", "2a", 0, 0, 0], ["Cs", "4g", 0, 0.337, 0], ["Ac", "2d", 0, 0.5, 0.5], ["U", "4h", 0, 0.1671, 0.5], ["Te", "4i", 0.2212, 0, 0.6981], ["Te", "8j", 0.2391, 0.3277, 0.6999]], "relaxed_in": "r²SCAN+rVV10", "starting_structure": "a calculated one from the Alexandria database"}, "ground_state": {"method": "r²SCAN+rVV10", "program": "dft", "energy_above_hull_meV_per_atom": null}, "notes_on_the_results": {"notes": ["By their coarse meshes of k-points, the list's energies can be several meV off.", "The magnetic order is undecided, since the lowest states are too close to rank with confidence. One of them has opposed spins and no net moment, and the values are for another.", "This is the lowest state found from 14 collinear starts. The list's distances and energies, per U, are from rougher runs with fewer k-points, on the structure relaxed from parallel spins. With the two compared states relaxed and with the full k-points, the best other state (spins opposed in none of the pairs at 4.72 Å and all at 9.27 Å) lies 0.1 meV per U higher. The gap depends on the order: in r²SCAN+rVV10 and on the same k-points, another state, with opposed spins and no net moment, has a gap that is 0.08 eV wider. The list leaves out further states, from +1.7 up.", "In r²SCAN+rVV10, a gap as narrow as this crystal's is often half the real one, or less.", "A run with spin–orbit coupling can settle in several states, so it was started both afresh and from the saved density of a run without the coupling. The start from the density gives the values with the coupling, since it ended 18 meV per uranium atom below the fresh start, which had a gap of 0.18 eV. These starts can't rule out a still lower state. Each run that read the density was on the DFT code, and its time includes a repeat of the run that saved it."]}}